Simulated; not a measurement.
{"formula": "AgMg2GaTe4", "space_group": "I-42m", "property": "point defect", "of": {"defect": "Te vacancy"}, "method": {"name": "DD-RSH-CAM supercell at one k-point, with the atoms held where r²SCAN+rVV10 left them after a search in PBEsol, and corrected for its size", "program": "VASP 6.6.1, with our DFT code for the band gap and the permittivities, and pydefect 0.10.1 for the correction", "known_error": "Seven anion vacancies' levels were 0.2 eV from measured ones on average."}, "notes": ["Charges from +2 to 0 were calculated, in a supercell of 48 atoms whose images lie 11.9 Å apart. There, at one mean-value k-point, away from Γ, VASP relaxed seven defect structures with PBEsol, and then, with r²SCAN+rVV10, the best at each charge that the defect held. A relaxation stops, often at its first step in the second functional, once it is predicted to gain under 4 meV more in the first or 8 meV in the second, and that gain is counted. One that runs out of steps may have up to 50 meV left. The size correction (after Kumagai and Oba) uses a static permittivity of 8.9.", "The remaining notes are on the crystal's structure and ground state.", "r²SCAN+rVV10 puts Cu's and Ag's filled d levels too high, so such a compound's gap is typically 0.6 to 1.1 eV too narrow, and can close.", "With spin–orbit coupling a gap in r²SCAN+rVV10 is usually too narrow, so it needn't be nearer the real one than the gap without."], "caution": "Some of these results are doubtful; see the notes after them.", "values": {"host_band_gap_eV": 2.67, "stable_charges": null, "transition_levels": [{"charges": "+2/0", "above_valence_band_eV": 1.08, "below_conduction_band_eV": 1.59}]}, "structure": {"cell": {"a": 6.403, "c": 12.398}, "sites": [["Ag", "2a", 0, 0, 0], ["Mg", "4d", 0, 0.5, 0.25], ["Ga", "2b", 0, 0, 0.5], ["Te", "8i", 0.2383, 0.2383, 0.3792]], "relaxed_in": "r²SCAN+rVV10", "starting_structure": "a calculated one from the Alexandria database"}, "ground_state": {"method": "r²SCAN+rVV10", "program": "our DFT code", "energy_above_hull_meV_per_atom": 15, "magnetic_order": "none"}, "notes_on_the_results": {"notes": ["VASP then ran DD-RSH-CAM on three of the defect's structures and on the perfect cell, with the atoms held. Those are the states that were stable in r²SCAN or might become so, and the hybrid hasn't tested any other charge. The valence-band top is the perfect cell's highest level, moved by r²SCAN's step from its k-point to the true top, and the gap of 2.7 eV is DD-RSH-CAM's by our DFT code. These values leave out spin–orbit coupling, which narrows the ground state's gap by 0.20 eV. DD-RSH-CAM's share of exact exchange falls from 100% at short range to 15% at long range, which is the inverse of the crystal's electronic permittivity, and is half way between at 0.4 Å.", "The study in r²SCAN has these doubts. A separate search, for the crystal's doping limits, found this defect lower, with a formation energy at the valence-band top of 4.10 eV at a charge of −1, 6.19 eV at −2 and 8.80 eV at −3. So which charges are stable isn't settled, nor is any level or energy that this undercuts. The hybrid ran only on its structures, so a level beside a charge of −1, −2 and −3 isn't settled here either.", "As the Fermi level rises through the gap, the defect's charge seems to go from +2 to 0. (+2/0) lies 1.08 eV above the valence-band top and 1.59 eV below the conduction-band bottom. It takes more than one electron at once (negative U), and there the charge +1 lies 0.43 eV higher. No negative state was found to be stable in the gap.", "Counting from the valence-band top, the study from r²SCAN+rVV10's energies, in HSE06's gap of 2.2 eV, has (+2/0) at 0.70 eV. That puts (+2/0) 1.48 eV below HSE06's conduction-band bottom.", "At a charge of +2, its nearest Ga (at first 2.63 Å away) moves about 0.7 Å outwards, its 2 nearest Mg (at first 2.78 Å away) move about 0.75 Å outwards, and its nearest Ag (at first 2.80 Å away) moves about 0.7 Å outwards. At a charge of 0, its nearest Ga (at first 2.63 Å away) moves about 0.65 Å inwards, its 2 nearest Mg (at first 2.78 Å away) move by up to 0.6 Å outwards and 0.6 Å inwards, and its nearest Ag (at first 2.80 Å away) moves about 0.65 Å outwards.", "No run was made at a negative charge, since the search stops where PBEsol shows no level of the defect's own for more electrons, so such a state isn't ruled out."]}, "run_times": {"this_property": ["Our DFT code, r²SCAN DFPT permittivity and Born charges with their ground state (8 atoms, 75 k-points, 7×7×7 k-mesh for the density and further k-points of its own for the field's response): 56 s on 16 vCPUs (AMD EPYC).", "Our DFT code, RPA@r²SCAN dielectric matrix at one q-point with its ground state (8 atoms, 4 k-points, 1,060 empty bands, 150 eV screening cutoff): 31 s on 16 vCPUs (AMD EPYC).", "Our DFT code, DD-RSH-CAM single point (8 atoms, 75 k-points): 56 s on 16 vCPUs (AMD EPYC).", "Our DFT code, DD-RSH-CAM's screened stand-in single point with band energies (8 atoms, 75 k-points, bands at 2 k-points): 92 s on 16 vCPUs (AMD EPYC).", "Our DFT code, r²SCAN single point, 2 runs (8 atoms): 10 s (36 k-points) and 12 s (147 k-points) on 4 vCPUs (AMD EPYC).", "Our DFT code, r²SCAN single point with band energies, 3 runs (8 atoms): from 8 s (36 k-points, bands at 3 k-points) to 14 s (36 k-points, bands at 39 k-points) on 4 vCPUs (AMD EPYC), summing to 35 s.", "Our DFT code, HSE06 single point with band energies (8 atoms, 75 k-points, bands at 2 k-points): 93 s on 16 vCPUs (AMD EPYC).", "Our DFT code, r²SCAN DFPT Γ-point phonons, permittivity and Born charges with their ground state (8 atoms, 75 k-points, 7×7×7 k-mesh for the density and further k-points of its own for the field's response): 78 s on 16 vCPUs (AMD EPYC).", "pydefect, finite-size charge corrections, 8 runs: 2 to 3 s each on 4 vCPUs, summing to 19 s.", "Its runs, timed or not, include those on the perfect crystal, and the semilocal search for the defect's structures."]}}